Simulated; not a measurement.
{"formula": "Cs6K3AlBi4", "space_group": "P6_3/mmc", "property": "orbital make-up of the electronic states", "method": {"name": "r²SCAN+rVV10, with Löwdin's projections of the states", "program": "our DFT code", "known_error": "In our tests on 61 crystals, our DFT code and VASP agreed within 0.05 eV on a centre and 1 point on a share nine times in ten, but another choice of orbitals often changes a share by 10 to 60% of itself, and typically moves a centre by 0.1 eV, or by 0.3 for an early metal's d and 0.7 for a metal's p."}, "notes": ["Our DFT code projects the states on free atoms' orbitals, made orthogonal by Löwdin's method, and our own script averages over energy, so counts and shares are approximate.", "A shell's centre is the mean energy of the middle 80% of its filled states, over all its element's atoms, and its marks are the means around their 10% and 90% points. Its count includes its share of the bonds, so a formally empty shell has one too.", "Energies are from the valence-band top, and states are counted down to −17 eV. A shell may have gaps between its marks, so its centre is a mean and needn't be a level. Weight in a distant band can pull a mark far out, and the centre too.", "The shares of the highest filled and the lowest empty state are means over any states that are degenerate with them. Those within 0.3 eV can differ, since a flatter band nearby can outweigh that state.", "The empty d shell of Cs isn't projected on, so the other atoms' shares take in part of that weight.", "These states are calculated without spin–orbit coupling, which would split Bi 6p and Cs 5p, and could mix or swap the make-up of the band edges.", "The remaining notes are on the crystal's structure and ground state.", "The ground state's band edges weren't searched for again with spin–orbit coupling, so its gap with that may be too wide. The ground state's two gaps alone don't show whether spin–orbit coupling has inverted the bands.", "Without spin–orbit coupling, the gap in r²SCAN+rVV10 of a compound of Pb, Bi or Po can be far wider than the real one, as it is in PbTe and Bi₂Te₃.", "With spin–orbit coupling a gap in r²SCAN+rVV10 is usually too narrow, unless the bands are inverted, so it needn't be nearer the real one than the gap without."], "caution": "Some of these results are doubtful; see the notes after them.", "values": {"filled_shells": {"Cs 5p": {"electrons_per_atom": 6.0, "centre_eV": -9.94, "lower_mark_eV": -10.4, "upper_mark_eV": -9.5}, "K 3p": {"electrons_per_atom": 6.0, "centre_eV": -14.89, "lower_mark_eV": -15.0, "upper_mark_eV": -14.8}, "Al 3p": {"electrons_per_atom": 2.0, "centre_eV": null, "lower_mark_eV": null, "upper_mark_eV": -1.0}, "Bi 6s": {"electrons_per_atom": 1.8, "centre_eV": -9.47, "lower_mark_eV": -10.4, "upper_mark_eV": -8.2}, "Bi 6p": {"electrons_per_atom": 4.5, "centre_eV": -0.73, "lower_mark_eV": -2.3, "upper_mark_eV": -0.2}}, "shares_within_0.3_eV_of_the_valence_band_top_percent": {"Bi 6p": 91, "the rest": 9}, "shares_within_0.3_eV_of_the_conduction_band_bottom_percent": {"Bi 6p": 15, "Bi 6s": 14, "Al 3p": 2, "the rest": 69}, "shares_of_the_highest_filled_state_percent": {"Bi 6p": 95, "the rest": 5}, "shares_of_the_lowest_empty_state_percent": {"Bi 6s": 18, "Bi 6p": 8, "the rest": 75}}, "structure": {"cell": {"a": 11.11, "c": 11.659}, "sites": [["Cs", "12k", 0.2097, 0.4194, 0.5409], ["K", "6h", 0.1193, 0.2386, 0.25], ["Al", "2c", "1/3", "2/3", 0.25], ["Bi", "2a", 0, 0, 0], ["Bi", "6h", 0.4752, 0.9504, 0.25]], "relaxed_in": "r²SCAN+rVV10", "starting_structure": "a guess, made by putting other elements into another crystal's structure, and relaxing or resizing it with learned potentials"}, "ground_state": {"method": "r²SCAN+rVV10", "program": "our DFT code", "energy_above_hull_meV_per_atom": 0, "magnetic_order": "none"}, "notes_on_the_results": {"notes": ["Part of Al 3p lies far down, among the s bands, which pull its lower mark down to −9.8 eV, and can pull its centre too, which comes out at −2.90 eV, so neither is given as a value.", "The highest energy at which Cs 5p holds most of the states is −9.47 eV, with no empty range between that and the next filled states. The highest energy at which K 3p holds most of the states is −14.77 eV, and the next band begins 4.10 eV above that.", "The rest of the states lies in shells that aren't named, such as most elements' outer s, or in no orbital, as between the atoms. At the conduction-band bottom it is so large that the named shells are a poor description. Most metals' empty p shells aren't projected on, so their neighbours' counts and shares take in part of that weight."]}, "run_times": {"this_property": ["Our DFT code, r²SCAN+rVV10 single point with density of states (28 atoms, 3×3×3 k-mesh, 180-point k-mesh for the density of states): 2.0 min on 16 vCPUs (Intel Xeon)."]}}